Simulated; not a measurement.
{"formula": "Hf2ZrN4", "space_group": "Cmcm", "property": "refractive index and optical absorption", "method": {"name": "r²SCAN by independent particles, moved to HSE06's gap, without excitons, local fields, phonons or spin–orbit coupling", "program": "dft", "known_error": "In our tests on 54 crystals with direct gaps over 1.2 eV, it missed the refractive index measured below the gap by 3% on average, while Abbe numbers were about a quarter too high, and absorption near the edge was often only half the measured."}, "notes": ["Coordinates of k are in the reciprocal axes of the conventional cell."], "caution": "Some of these results are doubtful; see the notes after them.", "values": {"refractive_index_at_long_wavelengths": 3.1, "electronic_permittivity": 9.64, "refractive_index_at_589_nm": 3.42, "refractive_index_at_589_nm_by_polarisation": {"along a": 3.89, "along b": 3.29, "along c": 3.06}, "birefringence_at_long_wavelengths": 0.391, "birefringence_at_589_nm": 0.822, "abbe_number": null, "onset_of_direct_absorption_at_1_per_μm_eV": 1.55, "onset_above_band_gap_eV": 0.81, "onset_of_direct_absorption_at_10_per_μm_eV": 1.93, "direct_absorption_at_589_nm_per_μm": 19, "efficiency_of_an_ideal_solar_cell_0.5_μm_thick_by_direct_absorption_percent": 12.9}, "structure": {"cell": {"a": 3.105, "b": 10.361, "c": 10.426}, "sites": [["Hf", "8f", 0, 0.3684, 0.0727], ["Zr", "4c", 0, 0.1151, 0.25], ["N", "4a", 0, 0, 0], ["N", "4c", 0, 0.4726, 0.25], ["N", "8f", 0, 0.27, 0.6205]], "relaxed_in": "r²SCAN", "starting_structure": "a calculated one from the Open Quantum Materials Database"}, "ground_state": {"method": "r²SCAN", "program": "dft", "energy_above_hull_meV_per_atom": 0, "magnetic_order": "none"}, "notes_on_the_results": {"notes": ["Every transition is moved up by 0.51 eV, which makes the least direct gap 1.00 eV, as in HSE06. The band gap in HSE06 is 0.73 eV, and without phonons nothing is absorbed between the two.", "The transition across r²SCAN's least direct gap, at a point near k = (0, 0.66, 0), is forbidden or nearly so: its Kane energy 2|p|²/m is under 0.01 eV. The first transition at that point whose mean Kane energy is 1 eV or more lies 0.78 eV higher.", "Direct absorption that is under 1 per μm, but can still matter in a thick piece, begins at the least direct gap of 1.00 eV.", "Some polarisation reaches 1 per μm at 1.24 eV, and at 1.78 eV all of them do, a spread of 0.54 eV. By axis, it is first reached at 1.78 eV along a, 1.59 eV along b and 1.24 eV along c.", "Up to 8 eV, the mean ε₂, smoothed, has peaks of 5.8 at 2.1 eV and 11 at 5.8 eV.", "Light of 589 nm lies above the direct gap, so the index there is the real part of a complex one, which we haven't tested and which can change fast with the wavelength. The mean index doesn't rise from 656 nm to 486, where it is 3.78 and 3.03, so it has no Abbe number.", "Sunlight (AM1.5G) offers 58.6 mA/cm² above the band gap of 0.73 eV, of which a film 500 nm thick on a mirror, with no reflection at its front, absorbs 31.7. With only the radiative loss of a perfect absorber with that gap, a film's efficiency would be 12.9%. That is as uncertain as the absorption near the edge.", "The shift exceeds the gap that it corrects, so the strength of the absorption near the edge is uncertain.", "The onsets share the error of HSE06's gap. In our tests on 27 semiconductors to which it gave under 1 eV, HSE06 missed the measured gap by 0.2 eV on average.", "The remaining notes are on the crystal's structure and ground state.", "In r²SCAN, a gap as narrow as this crystal's is often half the real one, or less."]}, "run_times": {"this_property": ["HSE06 single point with band energies, 2 runs (14 atoms, 96 k-points): 76 s (bands at 1 k-point) and 1.7 min (bands at 6 k-points) on 16 vCPUs (AMD EPYC).", "r²SCAN single point with independent-particle optics, 2 runs (14 atoms, 192 k-points): 16 s (1 k-point for the optics, 47 empty bands) and 7.2 min (69 empty bands) on 4 vCPUs (AMD EPYC).", "Together these used 78 vCPU-minutes."]}}